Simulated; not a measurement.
{"title": "Selective deposition: MoCl₅ [molybdenum pentachloride] on a layer of the inhibitor Si(nBu)(OH)₃ [butyltrihydroxysilane] on bare Mo(110)", "layer": {"each_molecule_binds_by": "Si(nBu)(OH)₃ → SiC₄H₁₁O₃* + ½ H₂", "molecules_in_the_full_cell": 8, "molecules_per_nm2": 5.2, "note": "The layer is taken as given here, whether or not it would form and last at a process's temperature. Its groups differ in their H atoms, and by their shortest bonds the cell has 4 SiC₄H₁₁O₃, 2 SiC₄H₁₂O₃ and 2 SiC₄H₁₀O₃."}, "notation": "A star marks what is bound to the surface, and an inhibitor's group is written as its formula in square brackets.", "series": [{"series": "Selective deposition: MoCl₅ [molybdenum pentachloride] on a layer of Si(nBu)(OH)₃ [butyltrihydroxysilane] on each surface", "what_changes": "the surface"}, {"series": "Selective deposition: each precursor on a layer of Si(nBu)(OH)₃ [butyltrihydroxysilane] on bare Mo(110)", "what_changes": "the precursor"}, {"series": "Selective deposition: MoCl₅ [molybdenum pentachloride] on a layer of each inhibitor on bare Mo(110)", "what_changes": "the inhibitor"}], "method": {"slab": "The slab was cut from the bulk crystal, with 4 atomic layers. The lowest 2 are held at the bulk's places. Its pattern was then repeated in a wider cell. Learned potentials proposed the layer's packing. For this record DFT relaxed all but the 44 held atoms of the slab's 240 (Mo₈₈Si₈C₃₂H₈₈O₂₄), in a periodic cell of 12.96 by 13.34 Å at 117° (1.54 nm²) that is 32.5 Å high. Those atoms and that height are the full layer's.", "dft": "Plane-wave PAW DFT, with a cutoff of 540 eV (around which the plane waves fade out), a 2×2 mesh of k-points shifted from Γ by 0.5 and 0.5 of a step, Gaussian smearing of 0.2 eV and a dipole correction. Each gas is one molecule in a box, at the same cutoff. Structures were converged on r²SCAN+rVV10's own forces, to 0.05 eV/Å, or at worst 0.1, unless a doubt says otherwise, by our optimiser, in which a learned potential only chooses the next point. Each energy is then a single point with a search for lower electronic states, magnetic ones included. The values in optB88-vdW and rev-vdW-DF2 are such single points on r²SCAN+rVV10's structures, and not those methods' own minima or saddles.", "search": "The structures were proposed by the potential PET-MAD (PET-MAD-S 1.6, learned from r²SCAN without spin), with D3(BJ) added. For binding, the whole precursor was dropped on the layer from up to 24 starts, and the lowest were briefly annealed with the layer. A reaction's own start counts as bound too, unless the potential's way in to it has a hump that would hinder it. A lower start behind such a hump is noted, or listed as a reaction if it binds by over 1.8 eV. Each search's energies count from the lowest, in DFT, of a few forms of the layer alone, among them any lower one that it had itself made. These reactions were searched, unless a note says otherwise: the sort that is fastest on the clean face and up to two others, at the roomiest places that the layer leaves, and the likeliest of a few sorts of attack on the inhibitor. For each, the precursor was lowered into the layer from up to 24 starts, held with its bonds half made, and annealed. The lowest structures were climbed to saddles, or scanned along those bonds. Where the top was low, the precursor was also drawn back out by stages, to look for a higher point on its way in. DFT then converged the best path's top and its products, but didn't follow the path between them. A saddle has a negative curvature in DFT along the reacting bonds, and may have soft unstable motions besides. Where none was reached, the top is a structure that springs held, without the springs' energy, which can lie above or below the true saddle. Where the way in has a top too, the values are for the one whose free energy at 500 K is estimated to be higher, and each rate takes whichever is higher by its own method and temperature. One search or more was repeated with springs that keep the face's reacting atoms or the attacked inhibitor in place, as its first path had strayed. That can also bar a real path, such as one that pulls an atom out of the face. Where DFT's top came out low enough for the way in to matter, that way was searched again, and its hump is given if DFT has it over 0.1 eV above the top. A second learned potential also annealed some of the best structures, and its structure is used where DFT found that clearly lower. A lower pose or path, or another reaction altogether, may exist.", "warnings": "The optimiser's points go through the program's interface for dynamics, which can warn of a trajectory's energy whenever the search jumps to an unrelated structure. A real change of electronic state at a given structure shows against its single point, and is then listed as a doubt.", "states": "All of these are r²SCAN+rVV10's, unless a key names another method. An atom's number is its place in the cell, and a bonded neighbour is any atom within about 1.3 times the sum of the covalent radii, which at a saddle can be a mere contact. Energies count from the surface before the step, with any arriving gas far away. Atoms' moments are Hirshfeld's. The dipole is the whole cell's, and is positive where its positive end is on top. The room above a site is the mean distance to the inhibitors' nearest heavy atom from points 1.5, 3 and 4.5 Å above it, each counted up to 6 Å. Positions are those of the precursor and the atoms that hold it, with the vacuum along +z.", "rates": "Rates are by transition-state theory, from each named method's energies on r²SCAN+rVV10's structures, with a value for each temperature. The spread is the range of the methods' logarithms. rev-vdW-DF2 and optB88-vdW are close kin, so their agreement shows little. Gases are ideal, with their translation, rigid rotation, symmetry number and spin. Vibrations from the clean face are r²SCAN+rVV10's harmonic ones for the same sort of state without the inhibitor, so they leave out any entropy that crowding takes. Estimated vibrations come from a rule of ours, which turns a gas's rigid motions into soft vibrations and is fitted to calculated ones, so their prefactors are only typical ones. On 919 calculated states, most of them outside that fit, it misses the free energy's thermal part by 12% on average (about 13-fold in a rate at 280 °C), and by far more with bulky ligands, so it's shifted to match a like calculated state where there is one. Every site is taken to cover 0.2 nm², to match the calculated one, to ignore its neighbours and to trap each molecule that strikes it while it's empty. Desorption follows from that by detailed balance. “At once” marks a constant over kT/h, about 10¹³ s⁻¹, where this theory fails and no spread is given. A reaction's rate is how fast an unreacted site is converted for good, if that were its only reaction. A product can fall back until its by-product leaves, or until a further step uses it up, which is assumed to take a second. Only the time that a site spends unreacted is counted, so a rate can exceed that step's. The rate includes the wait for a molecule, so it can't exceed the collisions, and methods that all reach that limit may still differ on the barrier. Tunnelling, other conformers and a weakly bound molecule's free gliding are left out, so the spread isn't the whole error. These are single steps on an ideal face, and not rates of growth. An unbonded top on the way in has a loose molecule's estimate, plus 0.14 eV at 500 K, which is the mean excess of six such tops' own vibrations on oxides."}, "known_errors": ["This method's transition states missed our check against measurements: r²SCAN+rVV10 put 18 of 19, mostly of small molecules on silicon and metals, lower against the gas than experiments do, and was off by 0.38 eV on average (76% of their mean size, or 3.7 decades in a rate at 250 °C), and rev-vdW-DF2 by 0.30 eV (59%). A second check judged r²SCAN+rVV10's mean errors by pass marks that we fixed beforehand. Its measurements are mostly of small molecules, and its desorptions mostly of weakly bound ones, near 200 K. The 55 free-energy barriers to desorption from metals were 22% off, mostly too high, which passes, but is no better than guessing one value for all (rev-vdW-DF2 was 30% off, mostly too low, and misses). Without Au and Ag r²SCAN+rVV10's error is 32%, which would miss. The 31 on bare oxides and graphite were 18% off, which passes (rev-vdW-DF2 was 29% off, and misses). The 20 prefactors of desorption were 1.5 decades off, mostly too high, which only just passes, but is no better than guessing one value for all. The 16 free-energy barriers to a first reaction on metals were 26% off, mostly too low, which misses (rev-vdW-DF2 was 26% off, mostly too low, and misses). The 14 free-energy barriers to a layer's decomposition on metals were 51% off, mostly too high, which misses, and is no better than guessing one value for all (rev-vdW-DF2 was 50% off, and misses). The worst was four times too high, in a perfect layer that left its fragments no free site, and 3 more layers gave no value. The 10 chances that a precursor reacts at a collision were 4.2 decades off, too high in 8, which misses, and is no better than guessing one value for all (rev-vdW-DF2 was 4.0 decades off, too high in 8, and misses). About half of those references are our estimates from the dose that saturates a face, whereas the calculation is for its best site. The 12 chances that H₂ or CH₄ reacts at a collision with a metal were 1.6 decades off, too high in 12, which passes (rev-vdW-DF2 was 1.0 decades off, too high in 10, and passes). The 43 full layers' densities were 27% off, which misses. On metals the outcome was right for 42 of 43 molecules that react on heating, and 18 of 27 that leave whole, which misses. Another 5 of its slowest cases hadn't ended. No rate was checked for a precursor of Mo, Ru or Hf, on a native oxide, or for any precursor on a layer.", "The layer is one packing in a small periodic cell, on an ideal slab, and a missing molecule repeats in every cell. A real layer has a range of gaps, and boundaries and dirt, and can spread aside to make room. A co-reactant can also change it, as by hydrolysing a silane's remaining ligands. So these numbers don't say whether a real film grows. No barrier in a layer has been checked against a measurement.", "Forty cases on layers were searched again, from another seed and with twice the effort. In r²SCAN+rVV10, 76 bound states moved by 0.06 eV on average (5% of the binding), and three were lower by 0.2 to 0.9 eV. 126 reactions' tops moved by 0.15 eV (13% of their mean distance from the gas's level): 12 were lower by 0.2 to 1.3 eV, and 14 higher by 0.2 to 1.0. So the fastest rate at 250 °C moved over a hundredfold on 17 of 75 faces. Both searches share their potentials and their rules for sites, and can miss the same path.", "Outside the rates, energies are electronic ones, extrapolated to no smearing, with no zero-point, thermal or entropy terms and no spin–orbit coupling. They hold for this slab and coverage, and the slab's size wasn't varied for this case.", "These are calculated steps on ideal slabs, and no forecast of whether or where a film grows, even where the methods agree. A rule that we built on such steps called 22 of 50 published cases of selective deposition rightly (44%), where always saying “no selectivity” gets 25."], "on_the_full_layer": {"the_layer_alone": {"room_above_the_roomiest_site_Å": 1.2, "work_function_eV": 2.8, "dipole_e_Å": 1.72}, "binding": {"doubts": ["Some of these results are doubtful; see the notes after them."], "value": {"quantity": "adsorption energy of the whole precursor, which is negative where it binds", "eV": {"r²SCAN+rVV10": -1.73, "optB88-vdW": -1.65, "rev-vdW-DF2": -1.39}, "agreement": "The slab's 3 methods with dispersion agree on the sign, and span 0.34 eV, or 20% of r²SCAN+rVV10's value."}, "held_by": "the charge that it has traded with the surface, with no bond or hydrogen bond, going by distances", "shortest_distances_Å": {"its Cl to an inhibitor's H": 2.5}, "height_of_its_Mo_above_the_undisturbed_layer's_highest_heavy_atom_Å": 1.7, "bader_charge_of_the_bound_molecule_e": -0.73, "notes_on_the_results": {"doubts": ["The bound precursor is partly or wholly an ion, with no bond to the face or the layer. Such ions repel, so this binding holds only for about one to a cell, and doesn't show that they would fill the sites. No hybrid checked that transfer of charge, which semilocal functionals tend to overstate.", "The search met a form of the layer that lies 0.82 eV below the one that it was given, and its energies count from that."]}}, "reactions": [{"sort": "scission of its Mo–Cl bond", "equation": "MoCl₅ → MoCl₄* + Cl*"}, {"sort": "an attack at the inhibitor's own O–H", "equation": "[C₄H₁₁O₃Si]H* + MoCl₅ → [C₄H₁₁O₃Si]MoCl₄* + HCl", "outcome": "DFT converged a saddle. On the way in between the inhibitors, the potential found no hump that lay above both its own top of the reaction and a level 1.1 eV under the gas.", "doubts": ["Some of these results are doubtful; see the notes after them."], "values": [{"quantity": "energy of the saddle, from the layer and the gas apart", "eV": {"r²SCAN+rVV10": -0.26, "optB88-vdW": -0.09, "rev-vdW-DF2": 0.3}, "agreement": "The slab's 3 methods with dispersion disagree on the sign, and span 0.56 eV, or 215% of r²SCAN+rVV10's value."}, {"quantity": "barrier, from the bound precursor to the saddle", "eV": {"r²SCAN+rVV10": 1.47, "optB88-vdW": 1.56, "rev-vdW-DF2": 1.69}, "agreement": "The slab's 3 methods with dispersion span 0.22 eV, or 15% of r²SCAN+rVV10's value."}, {"quantity": "reaction energy with its last product in the gas, from the layer and the gas apart", "eV": {"r²SCAN+rVV10": -0.54, "optB88-vdW": -0.5, "rev-vdW-DF2": -0.18}, "agreement": "The slab's 3 methods with dispersion agree on the sign, and span 0.36 eV, or 67% of r²SCAN+rVV10's value."}], "states": [{"state": "the reaction's top", "energy_eV": -0.26, "lengths_Å": {"H238–Cl242": 1.31, "Mo241–O237": 1.94, "O237–H238": 1.96, "Mo241–Cl242": 4.03}, "height_of_its_Mo_above_the_undisturbed_layer's_highest_heavy_atom_Å": -0.2, "bonded_neighbours_Å": {"O237": "Si222 1.64, Mo241 1.94", "H238": "Cl242 1.31", "Mo241": "O237 1.94, Cl246 2.25, Cl245 2.27, Cl244 2.37, Cl243 2.44", "Cl242": "H238 1.31"}, "bader_charges_e": {"O237": -1.42, "H238": 0.38, "Mo241": 1.98, "Cl242": -0.4}, "moments_muB": {"cell": 2.0, "O237": 0.04, "H238": 0.0, "Mo241": 1.6, "Cl242": 0.0}, "work_function_eV": 4.53, "dipole_e_Å": 0.25}, {"state": "the surface without what leaves", "energy_eV": -0.54, "lengths_Å": {"Mo241–O237": 1.93}, "height_of_its_Mo_above_the_undisturbed_layer's_highest_heavy_atom_Å": -0.1, "bonded_neighbours_Å": {"O237": "Si222 1.63, Mo241 1.93", "Mo241": "O237 1.93, Cl245 2.26, Cl246 2.27, Cl244 2.35, Cl243 2.47"}, "bader_charges_e": {"O237": -1.42, "Mo241": 1.99}, "moments_muB": {"cell": 2.0, "O237": 0.05, "Mo241": 1.6}, "work_function_eV": 4.95, "dipole_e_Å": -0.11}], "positions_Å": {"the reaction's top": "Si222 3.36 8.27 17.80; O237 2.95 7.32 19.07; H238 1.94 5.69 18.68; Mo241 3.48 6.89 20.88; Cl242 2.08 4.83 17.71; Cl243 5.63 7.94 20.38; Cl244 1.42 5.75 21.10; Cl245 4.59 5.03 21.57; Cl246 3.06 8.27 22.61"}, "notes_on_the_results": {"doubts": ["Its saddle wasn't followed down to the reactants and the products.", "Its product has a MoSiC₄H₁₁O₃Cl₄ with no bond to the face or the layer. Whether that would stay wasn't calculated.", "In the learned potential its products didn't keep the equation's bonds while they lay together on the surface, so only their energy apart is given.", "The search met a form of the layer that lies 0.82 eV below the one that it was given, and its energies count from that."]}}], "note_on_the_rates": "They have each molecule wait as the bound ion, whose coverage isn't known. For the gas meeting an empty site, which is an upper limit, the fastest has a log10 rate of 0.4 per site per second at 250 °C in r²SCAN+rVV10.", "rates": {"celsius": [250, 400, 550], "gas_pressure_Pa": 10, "log10_collisions_with_a_site_per_second": [4.1, 4.1, 4.0], "the_whole_molecule": {"vibrations": "estimated", "entropy_of_adsorption_J_per_mol_K_at_400_C_and_1_bar": -172, "desorption": {"log10_prefactor_per_second_at_400_C": 16.8, "arrhenius_activation_energy_eV_at_400_C": {"r²SCAN+rVV10": 1.58, "rev-vdW-DF2": 1.24, "optB88-vdW": 1.5}, "log10_rate_constant_per_second": {"r²SCAN+rVV10": [1.6, 5.0, 7.1], "rev-vdW-DF2": [4.8, 7.5, 9.2], "optB88-vdW": [2.4, 5.6, 7.6], "spread": [3.2, 2.5, 2.1]}}, "log10_share_of_sites_taken_if_it_did_not_react": {"r²SCAN+rVV10": [0.0, -1.0, -3.1], "rev-vdW-DF2": [-0.8, -3.5, -5.2], "optB88-vdW": [0.0, -1.5, -3.6], "spread": [0.8, 2.5, 2.1]}}, "reactions": [{"equation": "MoCl₅ → MoCl₄* + Cl*"}, {"equation": "[C₄H₁₁O₃Si]H* + MoCl₅ → [C₄H₁₁O₃Si]MoCl₄* + HCl, where the inhibitor's group is in square brackets", "vibrations": "estimated", "over_its_transition_state_from_the_bound_molecule": {"log10_prefactor_per_second_at_400_C": 12.0, "arrhenius_activation_energy_eV_at_400_C": {"r²SCAN+rVV10": 1.47, "rev-vdW-DF2": 1.69, "optB88-vdW": 1.56}, "log10_rate_constant_per_second": {"r²SCAN+rVV10": [-2.1, 1.0, 3.0], "rev-vdW-DF2": [-4.2, -0.6, 1.7], "optB88-vdW": [-3.0, 0.3, 2.5], "spread": [2.1, 1.6, 1.3]}}, "log10_chance_that_a_colliding_molecule_reacts_before_it_leaves": {"r²SCAN+rVV10": [-3.7, -4.0, -4.1], "rev-vdW-DF2": [-9.1, -8.2, -7.6], "optB88-vdW": [-5.3, -5.3, -5.2], "spread": [5.4, 4.2, 3.5]}, "log10_rate_per_site_per_second_if_it_were_the_only_reaction": {"r²SCAN+rVV10": [-2.1, 0.0, -0.1], "rev-vdW-DF2": [-5.0, -4.1, -3.5], "optB88-vdW": [-3.0, -1.2, -1.1], "spread": [2.9, 4.1, 3.4]}}]}}, "on_the_layer_with_one_molecule_missing": {"the_layer_alone": {"room_above_the_roomiest_site_Å": 2.5, "work_function_eV": 2.75, "dipole_e_Å": 1.77}, "binding": {"doubts": ["Some of these results are doubtful; see the notes after them."], "value": {"quantity": "adsorption energy of the whole precursor, which is negative where it binds", "eV": {"r²SCAN+rVV10": -2.05, "optB88-vdW": -1.74, "rev-vdW-DF2": -1.48}, "agreement": "The slab's 3 methods with dispersion agree on the sign, and span 0.57 eV, or 28% of r²SCAN+rVV10's value."}, "held_by": "the charge that it has traded with the surface, with no bond or hydrogen bond, going by distances", "shortest_distances_Å": {"its Cl to an inhibitor's H": 2.67}, "height_of_its_Mo_above_the_undisturbed_layer's_highest_heavy_atom_Å": 0.7, "bader_charge_of_the_bound_molecule_e": -0.85, "changes_among_the_surface's_own_bonds": "O122–H162 and O160–H202 formed, and O161–H162 and O201–H202 parted", "notes_on_the_results": {"doubts": ["A proton of the surface has already moved in the bound state, from which no path was searched, so a barrier from it is an upper limit, and a rate that waits on it a lower one.", "The bound precursor is partly or wholly an ion, with no bond to the face or the layer. Such ions repel, so this binding holds only for about one to a cell, and doesn't show that they would fill the sites. No hybrid checked that transfer of charge, which semilocal functionals tend to overstate.", "The search met a form of the layer that lies 1.27 eV below the one that it was given, and its energies count from that."]}}, "reactions": [{"sort": "scission of its Mo–Cl bond", "equation": "MoCl₅ → MoCl₄* + Cl*"}, {"sort": "an attack at the O that anchors the inhibitor, with a ligand going to the face's Mo", "equation": "[C₄H₁₁O₃Si]* + MoCl₅ → Cl* + [C₄H₁₁O₃Si]MoCl₄*", "outcome": "Its products didn't keep their bonds as DFT relaxed them."}], "note_on_the_rates": "They have each molecule wait as the bound ion, whose coverage isn't known. For the gas meeting an empty site, which is an upper limit, the fastest has a log10 rate of 4.0 per site per second at 250 °C in r²SCAN+rVV10.", "rates": {"celsius": [250, 400, 550], "gas_pressure_Pa": 10, "log10_collisions_with_a_site_per_second": [4.1, 4.1, 4.0], "the_whole_molecule": {"vibrations": "estimated", "entropy_of_adsorption_J_per_mol_K_at_400_C_and_1_bar": -172, "desorption": {"log10_prefactor_per_second_at_400_C": 16.8, "arrhenius_activation_energy_eV_at_400_C": {"r²SCAN+rVV10": 1.91, "rev-vdW-DF2": 1.33, "optB88-vdW": 1.59}, "log10_rate_constant_per_second": {"r²SCAN+rVV10": [-1.6, 2.6, 5.2], "rev-vdW-DF2": [4.0, 6.9, 8.7], "optB88-vdW": [1.5, 4.9, 7.1], "spread": [5.6, 4.3, 3.5]}}, "log10_share_of_sites_taken_if_it_did_not_react": {"r²SCAN+rVV10": [0.0, 0.0, -1.1], "rev-vdW-DF2": [-0.2, -2.8, -4.6], "optB88-vdW": [0.0, -0.9, -3.0], "spread": [0.2, 2.8, 3.5]}}, "reactions": [{"equation": "MoCl₅ → MoCl₄* + Cl*"}]}}, "run_times": ["annealing of the layer with the learned potential PET-MAD and D3(BJ), 2 runs (221 to 240 atoms): 1,394 to 1,970 s each on 16 vCPUs (Intel Xeon).", "search for the precursor's poses on the layer with the learned potential PET-MAD and D3(BJ), 2 runs (227 to 246 atoms): 1,252 to 1,499 s each on 16 vCPUs (AMD EPYC, Intel Xeon).", "search for the precursor's reaction in the layer with the learned potential PET-MAD and D3(BJ), 5 runs (227 to 246 atoms): 4,242 to 5,891 s each on 16 vCPUs (AMD EPYC, Intel Xeon).", "r²SCAN+rVV10 relaxation of a molecule in the DFT code, with the learned potential PET-MAD choosing the steps, 2 runs (2 to 6 atoms): 15 to 104 s each on 8 vCPUs (AMD EPYC).", "r²SCAN+rVV10 single point of a molecule in the DFT code, with a search for lower electronic states, 2 runs (2 to 6 atoms): 16 to 59 s each on 8 vCPUs (AMD EPYC).", "r²SCAN+rVV10 relaxation, with the learned potential PET-MAD choosing the steps, 9 runs (227 to 246 atoms): 815 to 2,880 s each on 32 vCPUs (AMD EPYC, Intel Xeon).", "anneals by molecular dynamics, and relaxations with a learned potential, and not DFT, 6 runs (227 to 246 atoms): 137 to 204 s each on one shared H100.", "r²SCAN+rVV10 relaxation, with the learned potential PET-MAD choosing the steps, 7 runs (221 to 240 atoms): 110 to 8,004 s each on 16 vCPUs (AMD EPYC, Intel Xeon).", "r²SCAN+rVV10 single point, with a search for lower electronic states, 2 runs (221 to 240 atoms): 1,582 to 10,129 s each on 16 vCPUs (AMD EPYC, Intel Xeon).", "r²SCAN+rVV10 single point, with a search for lower electronic states, 11 runs (227 to 246 atoms): 671 to 2,180 s each on 32 vCPUs (AMD EPYC, Intel Xeon).", "r²SCAN+rVV10 search for a saddle in the DFT code, with the learned potential PET-MAD choosing the steps, 6 runs (227 to 246 atoms): 3,450 to 16,137 s each on 32 vCPUs (AMD EPYC, Intel Xeon).", "r²SCAN+rVV10 held relaxation, with the learned potential PET-MAD choosing the steps, 2 runs (227 to 246 atoms): 1,944 to 2,803 s each on 32 vCPUs (AMD EPYC).", "rev-vdW-DF2 single point, with a search for lower electronic states, 2 runs (221 to 240 atoms): 961 to 1,642 s each on 16 vCPUs (AMD EPYC, Intel Xeon).", "optB88-vdW single point, with a search for lower electronic states, 2 runs (221 to 240 atoms): 959 to 1,654 s each on 16 vCPUs (AMD EPYC, Intel Xeon).", "rev-vdW-DF2 single point of a molecule in the DFT code, with a search for lower electronic states, 2 runs (2 to 6 atoms): 15 to 35 s each on 8 vCPUs (AMD EPYC).", "optB88-vdW single point of a molecule in the DFT code, with a search for lower electronic states, 2 runs (2 to 6 atoms): 11 to 36 s each on 8 vCPUs (AMD EPYC).", "rev-vdW-DF2 single point, with a search for lower electronic states, 11 runs (227 to 246 atoms): 401 to 1,472 s each on 32 vCPUs (AMD EPYC, Intel Xeon).", "optB88-vdW single point, with a search for lower electronic states, 11 runs (227 to 246 atoms): 351 to 1,133 s each on 32 vCPUs (AMD EPYC, Intel Xeon).", "search for the precursor's way in between the inhibitors with the learned potential PET-MAD and D3(BJ) (246 atoms): 1,270 s on 16 vCPUs (AMD EPYC)."]}